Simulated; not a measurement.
{"formula": "Cu2O", "space_group": "I4_1/amd", "property": "Pockels effect", "method": {"name": "the symmetry of the structure as r²SCAN relaxed it, within 0.03 Å", "program": "dft", "known_error": "It is exact for that structure, but the relaxation can lose a weak distortion, and can't find one that the starting structure's symmetry forbids."}, "notes": ["The remaining notes are on the crystal's structure and ground state.", "r²SCAN binds monovalent Cu in oxides too weakly against divalent Cu and the metal, by about 0.1 eV for each Cu atom in our test against measurement. So it makes Cu₂O unstable against CuO and Cu, though the real one is stable.", "r²SCAN puts Cu's and Ag's filled d levels too high, so such a compound's gap is typically 0.8 to 1.5 eV too narrow, and can close."], "caution": "The crystal's structure or ground state is in some doubt; see the notes after the results.", "structure": {"origin_choice": 2, "cell": {"a": 3.702, "c": 10.151}, "sites": [["Cu", "8e", 0, 0.25, 0.1538], ["O", "4a", 0, 0.75, 0.125]], "relaxed_in": "r²SCAN", "starting_structure": "a calculated one from the Open Quantum Materials Database"}, "values": {"largest_r_pm_per_V": 0.0, "largest_n3r_pm_per_V": 0.0, "largest_n3r_over_the_permittivity_along_the_field_pm_per_V": 0.0}, "ground_state": {"method": "r²SCAN", "program": "dft", "energy_above_hull_meV_per_atom": 126, "magnetic_order": "none"}, "notes_on_the_results": {"notes": ["It is zero, since the crystal has an inversion centre.", "The remaining notes are on the crystal's structure and ground state.", "The crystal's relaxation began in space group P4_32_12 with 12 atoms in the primitive cell, and ended within 0.03 Å of the higher symmetry of space group I4_1/amd.", "Another structure of this formula, a measured one (COD 9007497) in space group Pn-3m, lies 100 meV per atom below the crystal."]}}